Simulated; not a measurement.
{"formula": "Cs3ZnH5", "space_group": "I4/mcm", "property": "point defect", "of": {"defect": "Li on Zn's site"}, "method": {"name": "r²SCAN supercell at one k-point, searched from several starting structures in PBEsol, corrected for its size, and set against HSE06's band edges", "program": "VASP 6.6.1, with our DFT code for the band edges and the permittivity, and pydefect 0.10.1 for the correction", "known_error": "Twenty-four acceptors' levels were 0.26 eV from measured ones on average, and mostly too deep; formation energies were 0.5 eV off for Schottky and Frenkel pairs, nearly all in halides, and a like calculation of neutral oxygen vacancies was 0.8 eV off."}, "notes": ["Charges from +1 to −1 were calculated, in a supercell of 72 atoms whose images lie 11.7 Å apart. There, at one mean-value k-point, away from Γ, VASP relaxed twelve defect structures with PBEsol, and then, with r²SCAN, the best at each charge that the defect held. A relaxation stops, often at its first step in the second functional, once it is predicted to gain under 4 meV more in the first or 8 meV in the second, and that gain is counted. One that runs out of steps may have up to 50 meV left. The size correction (after Kumagai and Oba) uses a static permittivity of 8.0 to 8.6 by axis.", "This Li has no valence electron left to give once the defect's charge is −1, so at +1 the further holes are on the host's atoms. Only the nearest neighbours are listed, so longer bonds may be left out. HSE06 often makes so wide a gap too narrow, by a few tenths of an eV or, in the widest, by over 2 eV, so levels may lie further from one edge or both than is given, and one just inside the true gap may be missed. The edges' error also passes into the formation energies of charged states, and of those with a shallow or localised carrier.", "The remaining notes are on the crystal's structure and ground state.", "The gap in r²SCAN is typically 20 to 30% too narrow, by our tests."], "caution": "Some of these results are doubtful; see the notes after them.", "values": {"host_band_gap_eV": 3.71, "stable_charges": [1, -1], "further_charges_may_be_stable": true, "transition_levels": [{"charges": "+1/-1", "above_valence_band_eV": 1.39, "below_conduction_band_eV": 2.32}], "formation_energy_with_fermi_level_at_valence_band_top_eV": {"+1": 0.11, "-1": 2.88}, "formation_energy_with_fermi_level_in_mid_gap_eV": 1.02, "growth_for_these_energies": {"chemical_potentials_from_elements_at_0_K_eV": {"Li": -0.43, "Zn": -0.31}, "in_equilibrium_with": ["elemental Cs", "solid Cs₂ZnH₄ from the Materials Project", "solid CsLiH₂ (structure by analogy)"]}}, "structure": {"cell": {"a": 8.246, "c": 12.206}, "sites": [["Cs", "4a", 0, 0, 0.25], ["Cs", "8h", 0.1781, 0.6781, 0], ["Zn", "4b", 0, 0.5, 0.25], ["H", "4c", 0, 0, 0], ["H", "16l", 0.1149, 0.6149, 0.3297]], "relaxed_in": "r²SCAN", "starting_structure": "a calculated one from the Materials Project"}, "ground_state": {"method": "r²SCAN", "program": "our DFT code", "energy_above_hull_meV_per_atom": 0, "magnetic_order": "none"}, "notes_on_the_results": {"notes": ["Aligned by the mean electrostatic potential, HSE06's valence-band top lies 0.46 eV below r²SCAN's, and its conduction-band bottom 0.15 eV above r²SCAN's, whose gap is 3.10 eV with the supercell's settings. Unless it is said below, a deep level stays put while those edges move, so its depth changes by that edge's shift.", "The level (+1/−1) takes more than one electron at once (negative U), and there the charge 0 lies 0.21 eV higher with its hole self-trapped (and its self-interaction taken out).", "At a charge of −1, it has 4 H at 1.89 Å, where Zn had 4 H at 1.66 Å. At a charge of +1, it has 2 H at 1.68 Å, where Zn had 4 H at 1.66 Å (of which 2 H are now 2.10 Å away), and lies 0.5 Å off the site, and 2 H atoms have moved 1.1 to 1.2 Å off their sites, and two H have formed a bond of 0.75 Å.", "By these energies the crystal can't form from H₂ at 1000 K and 1 bar (−0.71 eV for H), so the growth that needs the least of that gas is taken, whether or not it is the best.", "The following capture's numbers are only for information, and aren't settled, since one of its two states is never stable. At a charge of 0 the defect can capture an electron from the conduction-band bottom, which frees 2.53 eV. The atoms then move, by 9.6 amu^½ Å in mass-weighted distance, and give 2.29 eV to phonons, so the emission peaks at 0.24 eV. Of that relaxation, 0.31 eV is the correction for the cell's size, mostly for the ions' polarisation beyond it. The motion and its forces are only those within the cell. By the forces that set off that motion, the phonons' mean energy is 31 meV, and so the Huang–Rhys factor is 75. That makes the band 0.62 eV wide at half its height in the cold, and 0.85 eV at 300 K. The two states' parabolas cross 0.01 eV up, which is the classical barrier to capture without light. Any error in HSE06's gap passes into these energies. This capture is at the level (0/−1), 1.17 eV above the valence-band top and 2.53 eV below the conduction-band bottom. That isn't among the levels above, since the state at a charge of 0 misses being stable by 0.21 eV where it comes nearest. In that state the hole traps itself. Two H that were 3.11 Å apart move by 0.9 and 1.4 Å, and join into H₂ with a bond of 0.92 Å. The unpaired electron lies in and around the two sites that they came from, and the two H have 33% of the part of its orbital that lies within spheres about the atoms.", "At a charge of 0 the hole is trapped on the sites of two H that were 3.11 Å apart and have joined into H₂, and its level is taken to move with the valence-band top. The orbital beside those two H is unlike the valence band's, so a better functional would move the two differently, and the energy is less certain than usual. Zero-point motion, which is large for H, is left out.", "The charge 0 misses being stable by hardly more than its level is taken to move, if at all, so it may be stable, and the negative U isn't settled.", "With the Fermi level at the valence-band top, the formation energy is 1.70 eV at a charge of 0. By these runs that charge is never stable.", "With the Fermi level less than 0.83 eV below the conduction-band bottom its energy is below zero, so it would form until it had pushed the Fermi level back."]}, "run_times": {"this_property": ["Our DFT code, r²SCAN single point (18 atoms, 3×3×3 k-mesh): 7 s on 4 vCPUs (AMD EPYC).", "Our DFT code, HSE06 single point (18 atoms, 16 k-points): 36 s on 16 vCPUs (AMD EPYC).", "Our DFT code, r²SCAN single point with band energies (18 atoms, 75 k-points, bands at 4 k-points): 10 s on 4 vCPUs (AMD EPYC).", "Our DFT code, r²SCAN DFPT Γ-point phonons, permittivity and Born charges with their ground state (18 atoms, 3×3×3 k-mesh, further k-points of its own for the field's response): 28 s on 16 vCPUs (AMD EPYC).", "pydefect, finite-size charge corrections, 24 runs: 2 to 3 s each on 4 vCPUs, summing to 54 s.", "Its runs, timed or not, include those on the perfect crystal, and any on an element, but not those behind its hull of competing phases."]}}